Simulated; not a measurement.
{"formula": "La2GeWO8", "space_group": "I-4", "property": "Seebeck coefficient against doping and temperature", "of": {"carriers": "electrons"}, "method": {"name": "Boltzmann equation at a constant relaxation time, on r²SCAN's bands with spin–orbit coupling", "program": "The DFT code and BoltzTraP2 26.3.1", "known_error": "In our only tests with gaps over 1 eV in r²SCAN, on three oxides and TiCoSb, whose gaps reach 2.2 eV, it fell short of all 14 measured coefficients, typically by a third."}, "notes": ["BoltzTraP2 interpolated the bands from 137 k-points that symmetry leaves distinct, and misses further points near the edges by about 1 meV.", "Each mass is that of one parabolic band with as many electrons and the same conductivity or Seebeck coefficient.", "While one sign of carrier conducts, the coefficient depends on how the relaxation time changes with energy, and not on its length. The second set of values has scattering in proportion to the density of states, which in doped crystals missed measurements by more, nearly always falling short, and sometimes had the wrong sign.", "The highest power factor is sought among the dopings of 10¹⁷ to 10²¹ per cm³ that give the coefficient the carriers' own sign, and leave the Fermi level within 0.5 eV of the gap.", "Doping only moves the Fermi level in the static crystal's bands, which is crude at 10²¹ per cm³. Phonon drag and polarons are left out, and whether the crystal can be so doped or so heated isn't calculated.", "The remaining notes are on the crystal's structure and ground state.", "In a wide-gap oxide of Ti, V, Nb, Ta, Mo or W, the gap in r²SCAN is typically 0 to 15% below the measured edge of absorption, by our tests."], "caution": "Some of these results are doubtful; see the notes after them.", "values": {"net_doping_per_cm3": [1e+18, 1e+19, 1e+20, 1e+21], "seebeck_coefficient_microvolt_per_K": {"300 K": [-672, -473, -275, -86], "600 K": [-732, -534, -335, -140], "900 K": [-767, -569, -370, -173]}, "seebeck_coefficient_with_scattering_by_density_of_states_microvolt_per_K": {"300 K": [-651, -453, -255, -59], "600 K": [-704, -506, -307, -108], "900 K": [-747, -548, -350, -154]}, "seebeck_coefficient_by_axis_microvolt_per_K": {"a": {"300 K": [-672, -474, -275, -86], "600 K": [-730, -532, -334, -138], "900 K": [-763, -565, -366, -168]}, "c": {"300 K": [-642, -444, -254, -149], "600 K": [-839, -642, -448, -279], "900 K": [-923, -725, -527, -334]}}, "conductivity_over_relaxation_time_1e18_per_ohm_m_s": {"300 K": [0.0089, 0.089, 0.88, 7.5], "600 K": [0.0065, 0.065, 0.64, 5.4], "900 K": [0.0045, 0.045, 0.45, 3.9]}, "conductivity_over_relaxation_time_by_axis_1e18_per_ohm_m_s": {"a": {"300 K": [0.013, 0.13, 1.3, 11], "600 K": [0.0096, 0.096, 0.94, 7.9], "900 K": [0.0066, 0.066, 0.65, 5.6]}, "c": {"300 K": [0.00027, 0.0027, 0.025, 0.19], "600 K": [0.00026, 0.0026, 0.026, 0.28], "900 K": [0.00035, 0.0035, 0.035, 0.38]}}, "fermi_level_above_the_conduction_band_bottom_eV": {"300 K": [-0.15, -0.09, -0.03, 0.07], "600 K": [-0.35, -0.23, -0.11, 0.03], "900 K": [-0.57, -0.39, -0.21, -0.02]}, "conductivity_mass_in_electron_masses": {"300 K": [3.2, 3.2, 3.2, 3.8], "600 K": [4.3, 4.3, 4.4, 5.2], "900 K": [6.2, 6.2, 6.3, 7.3]}, "seebeck_mass_in_electron_masses": {"300 K": [4.0, 4.0, 3.9, 3.0], "600 K": [3.2, 3.2, 3.1, 2.8], "900 K": [2.8, 2.8, 2.8, 2.5]}, "highest_power_factor_over_relaxation_time_1e10_W_per_m_K2_s": {"300 K": 8.4, "600 K": 12, "900 K": 12}, "doping_at_that_power_factor_per_cm3": {"300 K": 3e+20, "600 K": 6e+20, "900 K": 8e+20}, "seebeck_coefficient_at_that_power_factor_microvolt_per_K": {"300 K": -177, "600 K": -188, "900 K": -196}, "gap_of_these_bands_eV": 3.51}, "structure": {"cell": {"a": 5.301, "c": 11.676}, "sites": [["La", "2a", 0, 0, 0], ["La", "2c", 0, 0.5, 0.25], ["Ge", "2b", 0, 0, 0.5], ["W", "2d", 0, 0.5, 0.75], ["O", "8g", 0.1419, 0.2506, 0.8301], ["O", "8g", 0.153, 0.7652, 0.4156]], "relaxed_in": "r²SCAN", "starting_structure": "a guess, made by putting other elements into another crystal's structure, and relaxing or resizing it with learned potentials"}, "ground_state": {"method": "r²SCAN", "program": "dft", "energy_above_hull_meV_per_atom": 0, "magnetic_order": "none"}, "notes_on_the_results": {"notes": ["The bands have a gap of 3.51 eV, against a gap of 3.54 eV without spin–orbit coupling. r²SCAN puts empty f bands too low and filled ones too high, so these results would be unreliable if the narrow f bands of La lay near a band edge, which this calculation doesn't tell.", "Within 0.3 eV of their bottom, the conduction bands have minima at the zone-boundary point k = (0.5, 0.5, 0) (one valley), at the zone-boundary point k = (0, 0, 1) (one valley, 0.15 eV higher) and at the zone-boundary point k = (0, 0, 1) (one valley, 0.24 eV higher). Here k is in the reciprocal axes of the conventional cell. Valleys with a barrier of under 15 meV between them count as one.", "The values without an axis are for grains of all orientations side by side. It can conduct under 5% as well along c as it does at best, so the coefficient there is of little use."]}, "run_times": {"this_property": ["r²SCAN+SOC single point with band energies, 2 runs (12 atoms, 75 k-points): 12 s (bands at 39 k-points) and 22 s (bands at 138 k-points) on 16 vCPUs (AMD EPYC).", "BoltzTraP2, band interpolation and Boltzmann transport (12 atoms, 20 bands, 137 irreducible k-points): 7 s on 4 vCPUs (AMD EPYC).", "BoltzTraP2, band interpolation and search for valleys (12 atoms, 20 bands, 137 irreducible k-points): 4 s on 4 vCPUs (AMD EPYC).", "Together these used 9.8 vCPU-minutes."]}}